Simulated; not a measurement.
{"formula": "Rb3As", "space_group": "P6_3/mmc", "property": "Seebeck coefficient against doping and temperature", "of": {"carriers": "electrons"}, "method": {"name": "Boltzmann equation at a constant relaxation time, on r²SCAN's bands with spin–orbit coupling and without rVV10", "program": "The DFT code and BoltzTraP2 26.3.1", "known_error": "In our tests on 18 doped crystals with gaps under 1 eV in r²SCAN, it missed 76 measured coefficients by 24 μV/K in the median, and nine in ten by under 100. Our checks add no k-points between the lines that a note describes, so a value can occasionally be off by several times what they show, above all where many bands cross near an edge, as in a supercell."}, "notes": ["The undoped values hang on the gap, and the coefficient above all on the assumption that electrons and holes have the same relaxation time.", "Each mass is that of one parabolic band with as many electrons and the same conductivity or Seebeck coefficient. Those are of the electrons alone, and count the undoped crystal's own among them.", "The values without an axis are for grains of all orientations side by side.", "While one sign of carrier conducts, the coefficient depends on how the relaxation time changes with energy, and not on its length. The second set of values has scattering in proportion to the density of states, which in doped crystals missed measurements by more, nearly always falling short, and sometimes had the wrong sign.", "Doping only moves the Fermi level in the static crystal's bands, which is crude at 10²¹ per cm³. Phonon drag and polarons are left out, and whether the crystal can be so doped or so heated isn't calculated."], "caution": "Some of these results are doubtful; see the notes after them.", "values": {"net_doping_per_cm3": [1e+18, 1e+19, 1e+20, 1e+21], "seebeck_coefficient_microvolt_per_K": {"300 K": [-230, -96, -29, null], "600 K": [-147, -136, -59, null], "900 K": [-126, -124, -85, null]}, "seebeck_coefficient_with_scattering_by_density_of_states_microvolt_per_K": {"300 K": [-186, -53, -7, null], "600 K": [-113, -88, -17, null], "900 K": [-82, -76, -30, null]}, "seebeck_coefficient_by_axis_microvolt_per_K": {"a": {"300 K": [-230, -98, -30, null], "600 K": [-146, -138, -60, null], "900 K": [-127, -126, -87, null]}, "c": {"300 K": [-231, -93, -28, null], "600 K": [-148, -134, -56, null], "900 K": [-124, -121, -82, null]}}, "conductivity_over_relaxation_time_1e18_per_ohm_m_s": {"300 K": [0.2, 1.5, 10, null], "600 K": [1.4, 1.9, 9.9, null], "900 K": [3.6, 3.9, 9.7, null]}, "conductivity_over_relaxation_time_by_axis_1e18_per_ohm_m_s": {"a": {"300 K": [0.18, 1.3, 9.3, null], "600 K": [1.2, 1.7, 9.1, null], "900 K": [3.3, 3.6, 9.0, null]}, "c": {"300 K": [0.26, 1.9, 12, null], "600 K": [1.7, 2.4, 11, null], "900 K": [4.3, 4.7, 11, null]}}, "undoped_seebeck_coefficient_microvolt_per_K": {"300 K": -254, "600 K": -147, "900 K": -126}, "undoped_seebeck_coefficient_with_scattering_by_density_of_states_microvolt_per_K": {"300 K": -256, "600 K": -116, "900 K": -83}, "undoped_seebeck_coefficient_by_axis_microvolt_per_K": {"a": {"300 K": -239, "600 K": -146, "900 K": -127}, "c": {"300 K": -276, "600 K": -149, "900 K": -124}}, "undoped_conductivity_over_relaxation_time_1e18_per_ohm_m_s": {"300 K": 0.089, "600 K": 1.3, "900 K": 3.6}, "undoped_conductivity_over_relaxation_time_by_axis_1e18_per_ohm_m_s": {"a": {"300 K": 0.078, "600 K": 1.2, "900 K": 3.2}, "c": {"300 K": 0.11, "600 K": 1.6, "900 K": 4.2}}, "undoped_carriers_of_each_sign_per_cm3": {"300 K": 4.8e+17, "600 K": 8.9e+18, "900 K": 3e+19}, "fermi_level_above_the_conduction_band_bottom_eV": {"300 K": [0.0, 0.1, 0.37, null], "600 K": [0.07, 0.1, 0.36, null], "900 K": [0.15, 0.16, 0.35, null]}, "conductivity_mass_in_electron_masses": {"300 K": [0.16, 0.18, 0.28, null], "600 K": [0.2, 0.21, 0.29, null], "900 K": [0.24, 0.25, 0.3, null]}, "seebeck_mass_in_electron_masses": {"300 K": [0.15, 0.16, 0.21, null], "600 K": [0.17, 0.17, 0.21, null], "900 K": [0.19, 0.19, 0.22, null]}, "highest_power_factor_over_relaxation_time_1e10_W_per_m_K2_s": {"300 K": 1.5, "600 K": 4.0, "900 K": 7.1}, "doping_at_that_power_factor_per_cm3": {"300 K": 5e+18, "600 K": 3e+19, "900 K": 7e+19}, "seebeck_coefficient_at_that_power_factor_microvolt_per_K": {"300 K": -132, "600 K": -106, "900 K": -97}, "with_a_coefficient_of_at_least_100_microvolt_per_K": {"highest_power_factor_over_relaxation_time_1e10_W_per_m_K2_s": {"900 K": 7.1}, "doping_at_that_power_factor_per_cm3": {"900 K": 6e+19}, "seebeck_coefficient_at_that_power_factor_microvolt_per_K": {"900 K": -100}}, "gap_of_these_bands_eV": 0.2}, "structure": {"cell": {"a": 6.023, "c": 10.624}, "sites": [["Rb", "2b", 0, 0, 0.25], ["Rb", "4f", "1/3", "2/3", 0.5818], ["As", "2c", "1/3", "2/3", 0.25]], "relaxed_in": "r²SCAN+rVV10", "starting_structure": "a calculated one from the Materials Project"}, "ground_state": {"method": "r²SCAN+rVV10", "program": "dft", "energy_above_hull_meV_per_atom": 0, "magnetic_order": "none"}, "notes_on_the_results": {"notes": ["The undoped crystal's own electrons and holes change the coefficient by 10 μV/K or more up to 10¹⁸ per cm³ at 300 K, up to 10¹⁹ at 600 K and up to 10¹⁹ at 900 K, and the second set's often at heavier doping and lower temperature too. Those values hang on the gap, and on giving electrons and holes the same relaxation time. r²SCAN usually makes a gap too narrow. HSE06 gives these bands a gap of 0.39 eV.", "The bands have a gap of 0.20 eV, against a gap of 0.20 eV without spin–orbit coupling.", "Within 0.3 eV of their bottom, the conduction bands have minima at Γ (one valley).", "The sums count the calculated bands' states within 1.2 eV of the band edges, with BoltzTraP2's limit on the Fermi function's argument (fd._FD_XMAX) set to 60. For the second set, our script finds the mean squared velocity at each energy in bins of 0.005 meV, on up to eight randomly shifted k-meshes.", "BoltzTraP2 interpolated the bands from 135 k-points that symmetry leaves distinct, and misses further points near the edges by about 1 meV. The crystal's lattice planes lie up to 10.6 Å apart, so each k-point near a band edge was put on a line of 16 across the zone, at right angles to those planes. As a check, the sums were repeated with lines of half as many, and with a Fourier series that is smoother from one line to the next, and on a coarser mesh of the interpolated bands, each time with other random shifts. That changes the given tables of Seebeck coefficients and conductivities by 3% or less, with a coefficient's size taken as at least 86 μV/K and at most 500.", "A null Seebeck coefficient at one doping is where the Fermi level would lie over 0.5 eV beyond the gap, which wasn't calculated.", "The highest power factor is sought among the dopings of 10¹⁷ to 10²¹ per cm³ that give the coefficient the carriers' own sign, and leave the Fermi level within 0.5 eV of the gap. At 900 K its coefficient is under 100 μV/K in size, so the carriers' own conduction of heat would leave a poor thermoelectric.", "The remaining notes are on the crystal's structure and ground state.", "In r²SCAN+rVV10, a gap as narrow as this crystal's is often half the real one, or less."]}, "run_times": {"this_property": ["r²SCAN single point, 2 runs (8 atoms): 6 s (48 k-points) and 9 s (144 k-points) on 4 vCPUs (AMD EPYC).", "r²SCAN single point with band energies, 2 runs (8 atoms, 75 k-points): 8 s (bands at 18 k-points) and 11 s (bands at 56 k-points) on 4 vCPUs (AMD EPYC).", "r²SCAN+SOC single point with band energies, 3 runs (8 atoms, 75 k-points): from 8 s (bands at 21 k-points) to 16 s (bands at 54 k-points) on 16 vCPUs (AMD EPYC), summing to 33 s.", "r²SCAN+SOC single point with band energies (8 atoms, 75 k-points, bands at 96 k-points): 3.0 min on 4 vCPUs (Intel Xeon).", "BoltzTraP2, band interpolation and Boltzmann transport, 4 runs (8 atoms, 8 bands): from 6 s (99 irreducible k-points) to 19 s (135 irreducible k-points) on 4 vCPUs (AMD EPYC), summing to 40 s.", "BoltzTraP2, band interpolation and search for valleys (8 atoms, 8 bands, 45 irreducible k-points): 2 s on 4 vCPUs (AMD EPYC).", "Together these used 26 vCPU-minutes."]}}